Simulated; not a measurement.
{"formula": "Li4GaIrO6", "space_group": "C2", "property": "electric field gradients and quadrupole couplings", "method": {"name": "r²SCAN", "program": "dft", "known_error": "These runs use the DFT code's usual PAW data, as the ground state did."}, "notes": ["The gradients are for atoms at rest. Vzz is the tensor's principal value of largest size. A coupling is the size of eQVzz/h, for the isotope's tabulated quadrupole moment Q (Stone, IAEA, INDC(NDS)-0833, 2021). A site's number counts its element's sites in the structure's order.", "Spin–orbit coupling is left out, which can move the gradients at and beside Ir. In our tests it moved some heavy elements' by next to nothing, and Bi's in Bi₂Se₃ by over half.", "The gradients are those of the magnetic state, whose order, uneven filling of the orbitals or slight distortion can give a site a gradient or an asymmetry that the structure's symmetry forbids. Where it makes a site's atoms differ, the largest is given. An NQR line leaves out the hyperfine field of that order, which would split it.", "The gradient at Ir depends on how its open d shell is filled, which spin–orbit coupling, left out here, can change. In our tests on four salts of Fe with nearly degenerate d orbitals, the splittings were mostly 1.6 to 3 times too large.", "The remaining notes are on the crystal's structure and ground state.", "The ground state's two gaps alone don't show whether spin–orbit coupling has inverted the bands.", "The magnetic orders were compared without spin–orbit coupling, which is strong on Ir, and can change which is lowest.", "r²SCAN can choose the wrong magnetic order, or give one to a crystal that really has none."], "caution": "Some of these results are doubtful; see the notes after them.", "structure": {"cell": {"a": 5.06, "b": 8.864, "c": 5.049, "beta": 109.32}, "sites": [["Li", "2a", 0, 0, 0], ["Li", "2a", 0, 0.3209, 0], ["Li", "2a", 0, 0.6687, 0], ["Li", "2b", 0, 0.1681, 0.5], ["Ga", "2b", 0, 0.8289, 0.5], ["Ir", "2b", 0, 0.4988, 0.5], ["O", "4c", 0.2255, 0.6638, 0.734], ["O", "4c", 0.2426, 0.4895, 0.2731], ["O", "4c", 0.2482, 0.8392, 0.2692]], "relaxed_in": "r²SCAN", "starting_structure": "a calculated one from the Open Quantum Materials Database"}, "values": {"sites": {"Li1": {"Vzz_1e21_V_per_m2": 0.096, "asymmetry": 0.44, "isotope": "7Li", "quadrupole_coupling_size_MHz": 0.093, "highest_NQR_line_MHz": 0.048}, "Li2": {"Vzz_1e21_V_per_m2": 0.032, "asymmetry": 0.02, "isotope": "7Li", "quadrupole_coupling_size_MHz": 0.031, "highest_NQR_line_MHz": 0.016}, "Li3": {"Vzz_1e21_V_per_m2": -0.105, "asymmetry": 0.22, "isotope": "7Li", "quadrupole_coupling_size_MHz": 0.102, "highest_NQR_line_MHz": 0.051}, "Li4": {"Vzz_1e21_V_per_m2": 0.017, "asymmetry": 0.82, "isotope": "7Li", "quadrupole_coupling_size_MHz": 0.016, "highest_NQR_line_MHz": 0.009}, "Ga": {"Vzz_1e21_V_per_m2": -2.04, "asymmetry": 0.49, "isotope": "69Ga", "quadrupole_coupling_size_MHz": 8.43, "highest_NQR_line_MHz": 4.38}, "Ir": {"Vzz_1e21_V_per_m2": 18.9, "asymmetry": 0.07, "Vzz_axis": "towards a neighbouring O", "isotope": "191Ir", "quadrupole_coupling_size_MHz": 372, "highest_NQR_line_MHz": 186}, "O1": {"Vzz_1e21_V_per_m2": 6.93, "asymmetry": 0.49, "isotope": "17O", "quadrupole_coupling_size_MHz": 4.29, "highest_NQR_line_MHz": 1.23}, "O2": {"Vzz_1e21_V_per_m2": 5.66, "asymmetry": 0.59, "isotope": "17O", "quadrupole_coupling_size_MHz": 3.51, "highest_NQR_line_MHz": 0.993}, "O3": {"Vzz_1e21_V_per_m2": -8.43, "asymmetry": 0.89, "isotope": "17O", "quadrupole_coupling_size_MHz": 5.22, "highest_NQR_line_MHz": 1.41}}}, "ground_state": {"method": "r²SCAN", "program": "dft", "energy_above_hull_meV_per_atom": 25, "magnetic_order": "antiferromagnetic"}, "notes_on_the_results": {"notes": ["By Löwdin's projections in the DFT code, Ir's d orbitals hold 6.80 electrons, and dxy + dx²−y² − (dxz + dyz)/2 − dz² is +0.40, with z along the axis of Vzz. These counts move charge from anions to cations, so they compare only between sites with like neighbours, and to about 0.03 electron. A positive imbalance makes Vzz more positive, but uneven p orbitals, which aren't counted, often outweigh it.", "The gradient at Ir is less sure than the known error says.", "Where the asymmetry is near 1, Vzz's sign and axis say little.", "The remaining notes are on the crystal's structure and ground state.", "Without a U, the gap in r²SCAN of a compound with moments on an open d shell can be several times too narrow.", "By the formula's charges, its Ir has four 5d electrons, and in an octahedron spin–orbit coupling usually leaves such an ion with no moment (J = 0). So the real crystal may well have no moments on Ir, and no order of them. In our tests K₂OsBr₆ and Ba₂YIrO₆ kept their moments even with the coupling, though both are really non-magnetic (Warzanowski et al., doi:10.1103/PhysRevB.108.125120, 2023; and Hammerath et al., arXiv:1707.06027, 2017)."]}, "run_times": {"this_property": ["r²SCAN single point with electric field gradients (24 atoms, 500 k-points, spin-polarised): 48 s on 16 vCPUs (Intel Xeon).", "r²SCAN single point (24 atoms, 500 k-points, spin-polarised): 62 s on 16 vCPUs (Intel Xeon).", "Together these used 29 vCPU-minutes."]}}